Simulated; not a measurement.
{"formula": "Cs2TlIn3F12", "space_group": "R-3m", "property": "relaxed structure and formation energy", "method": {"name": "r²SCAN", "program": "our DFT code", "known_error": "On oxides and halides in our tests, it missed measured formation enthalpies by 0.07 eV per atom and volumes by 1% on average. Its competing phases and elements may have used any of our builds. Put on one zero, their energies agreed within 0.13 meV per atom in nine of ten, but about one magnetic run in fifty ended in another state."}, "notes": ["A learned potential took the relaxation's first steps, and DFT finished it. No distortion of lower symmetry was looked for, except any that an order of spins or orbitals brings, so the crystal may be unstable against one.", "The values with spin–orbit coupling rest on a further run, with no atom moved. All the others leave it out. In our tests on six compounds, our DFT code and VASP differed by 0.01 eV per atom on average in the coupling's effect on the formation energy.", "The hull is built from a list of measured and predicted phases of these elements, in the same method. Most of those were relaxed by a learned potential and then loosely by DFT, which in a few left the potential's cell as it was.", "Without spin–orbit coupling, which lowers free atoms of Tl, Pb, Bi and Po, the cohesive energy is too high.", "A label such as F1 counts that element's sites, in the structure's order.", "The formation energy is relative to bcc Cs, hcp Tl, tetragonal In and F₂ molecules.", "Our list of phases has no other structure of this formula, so none was compared.", "Without spin–orbit coupling, the gap in r²SCAN of a halide of Tl or Pb is typically about 10% too narrow."], "structure": {"cell": {"a": 7.994, "c": 18.964}, "sites": [["Cs", "6c", 0, 0, 0.3829], ["Tl", "3a", 0, 0, 0], ["In", "9d", 0.5, 0, 0.5], ["F", "18h", 0.1287, 0.8713, 0.1527], ["F", "18h", 0.1476, 0.8524, 0.7279]], "relaxed_in": "r²SCAN", "before_relaxation": {"source": "a calculated one from the Alexandria database", "space_group": "R-3m", "cell": {"a": 8.135, "c": 19.4}, "sites": [["Cs", "6c", 0, 0, 0.3789], ["Tl", "3a", 0, 0, 0], ["In", "9d", 0.5, 0, 0.5], ["F", "18h", 0.1287, 0.8713, 0.1538], ["F", "18h", 0.1493, 0.8507, 0.7287]]}}, "values": {"formation_energy_eV_per_atom": -2.799, "energy_above_hull_meV_per_atom": 15, "cohesive_energy_eV_per_atom": 3.98, "band_gap_eV": 4.41, "gap_is_direct": false, "least_direct_gap_eV": 4.5, "density_g_per_cm3": 4.95, "volume_Å3_per_atom": 19.44, "magnetic_order": "none", "formation_energy_with_spin_orbit_eV_per_atom": -2.787, "band_gap_with_spin_orbit_eV": 4.37, "least_direct_gap_with_spin_orbit_eV": 4.46, "dimensions_of_bonding": 3, "is_polar": false, "nearest_neighbours_Å": {"In–F": 2.02, "Tl–F": 2.82, "Cs–F": 2.93}, "neighbours": {"Cs": "9 F (3 at 2.93, 3 at 3.44 and 3 at 3.77 Å) [6 more F at 4.01 Å]", "Tl": "6 F at 2.82 Å", "In": "6 F (2 at 2.02 and 4 at 2.11 Å) [InF₆ octahedron, angles 86 to 94°]", "F1": "2 In at 2.11 Å (142° apart) and 2 Cs at 3.44 and 3.77 Å", "F2": "1 In at 2.02 Å, 1 Tl at 2.82 Å and 1 Cs at 2.93 Å"}, "shortest_distances_of_other_pairs_Å": {"Tl–In": 3.91, "In–In": 4.0}, "lowest_mixture_of_other_formulas": [{"formula": "Cs2In3F11", "space_group": "Cmcm", "share_of_atoms": 0.444, "formation_energy_eV_per_atom": -2.922, "structure_is_by_analogy": true}, {"formula": "CsInF4", "space_group": "Pbcm", "share_of_atoms": 0.333, "formation_energy_eV_per_atom": -2.943, "structure_is_by_analogy": true}, {"formula": "Tl2InF5", "space_group": "C2/c", "share_of_atoms": 0.222, "formation_energy_eV_per_atom": -2.404, "structure_is_by_analogy": true}], "energy_above_that_mixture_meV_per_atom": 15}, "notes_on_the_results": {"notes": ["Through its 6 F, Tl shares corners with 6 In. Through its 6 F, In shares corners with 2 Tl and 4 In (In–F–In 142°). That count leaves out Cs.", "The relaxed crystal is itself among the listed phases, one from Alexandria.", "No moments survive from a start with parallel spins.", "The band gap is indirect, from a point near k = (0.31, 0.38, 0.5) to the zone-boundary point k = (0, 0, 1.5). The least direct gap lies at the zone-boundary point k = (0, 0, 1.5). Here k is in the reciprocal axes of the conventional cell."]}, "run_times": {"relaxation_and_ground_state": ["The learned potential PET-MAD, first guess at the structure, which DFT may not use (18 atoms): 11 s on 4 vCPUs (AMD EPYC).", "Our DFT code, r²SCAN single point, 2 runs (18 atoms, 3×3×3 k-mesh): 6 s and 17 s (spin-polarised) on 4 vCPUs (Intel Xeon).", "Our DFT code, r²SCAN relaxation (18 atoms, 3×3×3 k-mesh, 7 steps): 17 s on 4 vCPUs (Intel Xeon).", "Our DFT code, r²SCAN relaxation (18 atoms, 5×5×5 k-mesh, 2 steps): 17 s on 16 vCPUs (Intel Xeon).", "Our DFT code, r²SCAN single point with band energies (18 atoms, 3×3×3 k-mesh, bands at 41 k-points): 4 s on 16 vCPUs (AMD EPYC).", "Our DFT code, r²SCAN single point with band energies (18 atoms, 3×3×3 k-mesh, bands at 11 k-points): 8 s on 4 vCPUs (Intel Xeon).", "Our DFT code, r²SCAN+SOC single point with band energies (18 atoms, 3×3×3 k-mesh, bands at 10 k-points): 6 s on 16 vCPUs (AMD EPYC).", "Together these used 11 vCPU-minutes."]}}